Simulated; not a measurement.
{"material": "amorphous SiO₂/largely crystalline HfO₂ with an oxide layer of 75% Yb and 25% Mg", "family": "dipole layers between amorphous silica and largely crystalline hafnia", "design": {"dopant": "Mg", "codopant": "Yb", "share": 75}, "added_cations_1e14_per_cm2": {"Mg": 1.81, "Yb": 5.44}, "method": "Learned potentials made this structure. NEP89 quenched the two films, and PET-MAD relaxed them, and then, with every mass set to 25 u, melted the middle of the stack at 5000 K, held it at 3200 K for 4.5 ps, cooled it to 1400 K in 9 ps and then to 100 K, and relaxed it. r²SCAN in VASP at 420 eV (PAW, Γ point, dipole correction) then relaxed it for up to 12 steps, towards 0.12 eV/Å. Atoms tagged 0 stayed where the potentials put them, and those tagged 2 moved as one body. A threshold shift is the vacuum step of a blank, which is the same stack with a layer of HfO₂, less this stack's. The learned potential is poor for open 4f shells, so it melted Lu in place of Yb, and only the DFT relaxation tells the two apart. There Yb is trivalent, with its 4f electrons held in the core, so their levels are left out of the gap. Our DFT code has no PAW file of Eu, Gd or Yb with 4f in the core, so VASP calculated these cells. The undoped ones are our DFT code's.", "check_against_measurements": "This method missed its check: for six elements, differences between mean shifts were 0.32 V off, where 0.25 was allowed and predicting no change gives 0.44. That supports a large change's direction, and not its size. The other quantities are unchecked. No measured shift was compared for Yb.", "limits": "There is no silicon channel, gate metal or fixed charge, and the layer was put at the interface by hand. The potentials have no explicit long-range electrostatics. PET-MAD's energies favour large dipoles more than r²SCAN's do, so it probably exaggerates differences between layers. The slab's free faces can set its gap. The melt's height is fixed by an assumed volume for each oxide, which the added thickness mostly repeats.", "note": "This is one small glass. Its step scatters from glass to glass by 0.6 to 1.2 V, depending on the layer, so only the mean of many is a prediction. A state's shares are of its weight inside VASP's PAW spheres, and another division would give other shares.", "zero_of_the_shifts": "The blank only adds HfO₂ to HfO₂, which should shift nothing, yet its vacuum step lies 0.26 ± 0.05 V from that of the stack with no layer, for an unknown cause. So the zero of these shifts is unsure by about that much, and those from the blank were mostly more negative than the measured ones.", "threshold_shift_of_all_cells_V": {"mean": -0.277, "standard_error": 0.067, "cells": 126, "mean_from_the_stack_with_no_layer": -0.003}, "r2SCAN": {"vacuum_step_hafnia_less_silica_eV": -0.888, "slab_gap_eV": 3.788, "highest_filled_state_shares": {"O": 0.82, "Si": 0.0, "Hf": 0.08, "Yb": 0.09, "Mg": 0.0}, "lowest_empty_state_shares": {"O": 0.57, "Si": 0.4, "Hf": 0.0, "Yb": 0.03, "Mg": 0.0}, "threshold_shift_V": -0.729, "largest_force_left_eV_per_angstrom": 0.111, "dopants": {"Mg": {"effective_coordination_number": 4.36, "oxygen_bond_angstrom": 2.056, "share_of_its_oxygens_on_Si": 0.29, "share_of_its_oxygens_on_Hf": 0.71}, "Yb": {"effective_coordination_number": 5.01, "oxygen_bond_angstrom": 2.211, "share_of_its_oxygens_on_Si": 0.64, "share_of_its_oxygens_on_Hf": 0.44}}, "Si_O_Si_bridges": 39, "oxygens_on_one_Si": 17, "O_O_bonds": 0}, "structure_from_the_learned_potentials": {"cell_angstrom": [10.5, 10.5, 29.0], "elements": "O O O O Si O Si O O O O O Si O O Si Si Si O Si Si O O O Si O Si O O Si O O O Si O O O O O Si Si O O Si O O O O O Si Si O O O O O O Si Si O Si O O O Si Si O O Si O O Si O O Hf Hf O O O O O O O O O Hf Hf O Hf O Hf Hf Hf Hf O O Hf O Hf O O O O O O O O Hf Hf O Hf Hf Hf O O O Hf O O O O O O Hf O Hf O O O O O O Hf Hf O O O Hf O O O O Hf Hf O Yb Yb O Yb O O O Yb O Yb O Mg Mg O O Yb O O", "tags": "1011000011011110101110010000111011011111000100010111010000001110010100101121121211222112121112222122121112122222112222212112111112122121111222121111111111111111111", "positions_angstrom": [[0.734, 2.75, 15.593], [8.443, 6.073, 7.861], [6.27, 4.687, 12.452], [5.732, 5.934, 15.313], [9.724, 2.888, 8.342], [2.887, 0.908, 8.046], [4.263, 3.494, 7.014], [10.034, 6.24, 5.851], [8.28, 0.355, 11.708], [10.446, 1.642, 11.586], [4.219, 4.968, 6.347], [9.785, 6.592, 10.249], [3.536, 1.782, 9.312], [2.873, 6.503, 10.724], [8.772, 5.532, 12.39], [7.697, 0.242, 5.872], [2.906, 1.974, 12.234], [8.454, 5.959, 6.228], [2.471, 0.312, 15.863], [2.382, 6.654, 12.342], [7.119, 6.691, 15.589], [3.634, 6.554, 8.209], [2.22, 6.694, 6.045], [8.092, 3.012, 11.496], [1.938, 1.7, 6.96], [7.77, 4.581, 5.637], [6.352, 8.117, 6.131], [4.83, 7.526, 5.987], [7.624, 5.124, 10.11], [5.231, 9.895, 10.555], [5.465, 9.696, 12.136], [3.028, 2.708, 6.258], [8.908, 8.841, 9.027], [8.958, 5.563, 9.299], [8.655, 2.882, 7.155], [9.124, 1.825, 9.429], [0.914, 9.147, 10.091], [2.314, 8.196, 12.729], [2.701, 2.232, 10.633], [8.879, 1.686, 11.034], [7.491, 9.409, 8.515], [9.236, 10.458, 5.428], [0.541, 7.594, 7.946], [0.169, 2.064, 13.141], [6.641, 9.567, 5.399], [3.904, 3.24, 8.607], [10.012, 4.357, 8.977], [6.652, 9.682, 9.847], [6.643, 8.289, 7.714], [3.523, 7.332, 9.588], [7.63, 4.567, 11.673], [6.799, 7.982, 16.56], [7.672, 0.173, 7.506], [9.664, 8.17, 12.427], [0.144, 10.117, 7.713], [0.609, 8.67, 5.544], [5.844, 3.1, 6.843], [0.024, 8.908, 8.794], [0.727, 7.261, 6.345], [7.322, 1.73, 5.32], [9.85, 6.637, 11.894], [0.831, 6.062, 12.368], [4.25, 8.681, 9.873], [1.306, 0.767, 5.788], [0.179, 10.134, 6.083], [5.373, 8.663, 16.824], [0.671, 2.4, 7.761], [8.072, 7.475, 14.519], [3.73, 6.478, 6.612], [7.495, 7.1, 5.585], [4.659, 0.792, 9.963], [7.357, 3.101, 6.226], [6.658, 1.928, 18.007], [6.629, 0.078, 14.547], [7.448, 7.183, 23.252], [1.087, 3.719, 19.353], [10.416, 5.286, 15.094], [8.595, 1.934, 23.68], [4.32, 8.943, 15.609], [8.922, 3.685, 21.867], [10.107, 5.53, 20.038], [7.38, 6.739, 19.021], [3.345, 5.43, 23.678], [0.948, 3.681, 21.674], [0.909, 8.933, 23.633], [6.134, 0.276, 19.435], [6.716, 1.536, 15.96], [8.597, 8.932, 23.68], [8.815, 1.952, 18.477], [6.196, 3.686, 21.668], [0.889, 10.498, 19.503], [0.556, 0.781, 15.914], [0.939, 7.122, 19.423], [7.448, 3.683, 23.254], [3.351, 8.937, 23.677], [6.155, 8.935, 23.622], [4.787, 8.936, 22.147], [2.18, 6.85, 16.071], [10.039, 8.934, 22.158], [3.35, 1.934, 23.676], [10.047, 3.8, 17.879], [3.667, 3.683, 21.859], [4.822, 4.147, 17.752], [4.96, 5.376, 20.07], [1.963, 8.921, 18.548], [3.671, 7.184, 21.867], [4.26, 2.346, 13.006], [4.787, 1.935, 22.147], [7.451, 0.182, 23.254], [0.906, 1.935, 23.635], [10.038, 1.934, 22.159], [2.2, 3.682, 23.257], [2.381, 8.72, 16.515], [4.799, 1.82, 15.646], [8.92, 7.187, 21.862], [6.15, 5.434, 23.624], [2.2, 7.183, 23.258], [6.197, 7.182, 21.666], [0.95, 7.186, 21.673], [5.018, 1.879, 20.02], [3.67, 0.186, 21.86], [10.473, 0.55, 17.876], [10.188, 6.96, 17.873], [2.205, 0.183, 23.259], [10.365, 8.945, 20.053], [5.61, 7.147, 19.546], [0.523, 9.099, 15.819], [10.338, 1.957, 19.998], [5.146, 9.031, 20.043], [0.903, 5.438, 23.626], [2.038, 5.504, 19.135], [8.593, 5.436, 23.677], [4.784, 5.433, 22.149], [5.802, 3.604, 19.307], [6.154, 1.936, 23.621], [8.064, 0.366, 19.407], [2.269, 2.459, 18.52], [9.275, 3.684, 15.53], [7.172, 3.29, 15.131], [8.923, 0.183, 21.868], [0.949, 0.182, 21.678], [6.198, 0.183, 21.668], [8.795, 5.501, 18.472], [10.034, 5.437, 22.153], [3.223, 5.606, 13.195], [10.033, 7.203, 15.732], [7.542, 9.423, 13.008], [8.84, 1.736, 16.4], [0.887, 9.627, 12.144], [7.814, 3.815, 19.126], [8.207, 5.676, 16.415], [3.432, 4.189, 15.552], [1.772, 4.56, 14.444], [0.146, 0.6, 13.881], [5.235, 4.072, 14.155], [5.676, 10.055, 17.57], [4.046, 5.731, 16.633], [3.543, 2.776, 16.935], [9.556, 3.063, 13.672], [1.662, 2.806, 13.014], [4.306, 0.261, 14.202], [4.568, 7.51, 17.734], [2.667, 0.41, 12.594]]}, "structure_after_r2SCAN": {"cell_angstrom": [10.5, 10.5, 29.0], "elements": "O O O O Si O Si O O O O O Si O O Si Si Si O Si Si O O O Si O Si O O Si O O O Si O O O O O Si Si O O Si O O O O O Si Si O O O O O O Si Si O Si O O O Si Si O O Si O O Si O O Hf Hf O O O O O O O O O Hf Hf O Hf O Hf Hf Hf Hf O O Hf O Hf O O O O O O O O Hf Hf O Hf Hf Hf O O O Hf O O O O O O Hf O Hf O O O O O O Hf Hf O O O Hf O O O O Hf Hf O Yb Yb O Yb O O O Yb O Yb O Mg Mg O O Yb O O", "tags": "1011000011011110101110010000111011011111000100010111010000001110010100101121121211222112121112222122121112122222112222212112111112122121111222121111111111111111111", "positions_angstrom": [[0.639, 2.81, 15.428], [8.443, 6.073, 7.861], [6.173, 4.733, 12.35], [5.588, 6.03, 15.176], [9.724, 2.888, 8.342], [2.887, 0.908, 8.046], [4.263, 3.494, 7.014], [10.034, 6.24, 5.851], [8.292, 0.303, 11.636], [10.38, 1.736, 11.505], [4.219, 4.968, 6.347], [9.746, 6.594, 10.254], [3.516, 1.794, 9.295], [2.812, 6.522, 10.694], [8.709, 5.491, 12.347], [7.697, 0.242, 5.872], [2.817, 2.012, 12.153], [8.454, 5.959, 6.228], [2.417, 0.403, 15.716], [2.343, 6.634, 12.305], [6.976, 6.782, 15.431], [3.634, 6.554, 8.209], [2.22, 6.694, 6.045], [7.949, 2.952, 11.468], [1.938, 1.7, 6.96], [7.77, 4.581, 5.637], [6.352, 8.117, 6.131], [4.83, 7.526, 5.987], [7.608, 5.068, 10.06], [5.187, 9.914, 10.514], [5.384, 9.737, 12.102], [3.028, 2.708, 6.258], [8.905, 8.84, 9.021], [8.948, 5.551, 9.294], [8.655, 2.882, 7.155], [9.07, 1.825, 9.388], [0.888, 9.144, 10.106], [2.227, 8.169, 12.718], [2.618, 2.249, 10.559], [8.814, 1.678, 10.985], [7.491, 9.409, 8.515], [9.236, 10.458, 5.428], [0.541, 7.594, 7.946], [0.098, 2.15, 13.059], [6.641, 9.567, 5.399], [3.904, 3.24, 8.607], [10.012, 4.357, 8.977], [6.62, 9.682, 9.832], [6.643, 8.289, 7.714], [3.494, 7.344, 9.575], [7.555, 4.532, 11.625], [6.72, 8.086, 16.404], [7.672, 0.173, 7.506], [9.702, 8.1, 12.491], [0.144, 10.117, 7.713], [0.609, 8.67, 5.544], [5.844, 3.1, 6.843], [0.024, 8.908, 8.794], [0.727, 7.261, 6.345], [7.322, 1.73, 5.32], [9.821, 6.583, 11.898], [0.804, 5.987, 12.351], [4.199, 8.709, 9.851], [1.306, 0.767, 5.788], [0.179, 10.134, 6.083], [5.31, 8.807, 16.65], [0.671, 2.4, 7.761], [7.876, 7.572, 14.315], [3.73, 6.478, 6.612], [7.495, 7.1, 5.585], [4.648, 0.827, 9.948], [7.357, 3.101, 6.226], [6.598, 2.09, 17.849], [6.565, 0.184, 14.435], [7.405, 7.378, 23.01], [1.006, 3.891, 19.136], [10.325, 5.39, 15.02], [8.553, 2.128, 23.438], [4.265, 9.058, 15.426], [8.879, 3.88, 21.625], [10.043, 5.708, 19.811], [7.34, 6.87, 18.824], [3.302, 5.624, 23.436], [0.905, 3.875, 21.432], [0.866, 9.128, 23.391], [6.077, 0.457, 19.229], [6.653, 1.654, 15.832], [8.554, 9.126, 23.438], [8.753, 2.096, 18.303], [6.154, 3.88, 21.426], [0.878, 10.671, 19.29], [0.508, 0.856, 15.775], [0.85, 7.297, 19.178], [7.405, 3.878, 23.012], [3.308, 9.132, 23.434], [6.112, 9.13, 23.379], [4.744, 9.13, 21.905], [2.15, 6.935, 15.908], [9.996, 9.129, 21.916], [3.308, 2.129, 23.434], [9.978, 3.945, 17.658], [3.624, 3.878, 21.617], [4.746, 4.283, 17.602], [4.926, 5.57, 19.848], [1.899, 9.063, 18.327], [3.629, 7.379, 21.625], [4.188, 2.401, 12.884], [4.744, 2.13, 21.905], [7.408, 0.377, 23.011], [0.864, 2.13, 23.393], [9.996, 2.129, 21.917], [2.158, 3.877, 23.015], [2.33, 8.801, 16.312], [4.748, 1.958, 15.5], [8.877, 7.381, 21.62], [6.108, 5.629, 23.382], [2.158, 7.378, 23.016], [6.155, 7.377, 21.424], [0.907, 7.381, 21.431], [4.954, 2.062, 19.8], [3.628, 0.381, 21.618], [10.404, 0.687, 17.706], [10.104, 7.108, 17.632], [2.163, 0.378, 23.017], [10.338, 9.128, 19.832], [5.586, 7.328, 19.346], [0.473, 9.186, 15.624], [10.274, 2.138, 19.786], [5.097, 9.216, 19.82], [0.86, 5.633, 23.383], [1.939, 5.669, 18.898], [8.55, 5.631, 23.435], [4.742, 5.628, 21.907], [5.771, 3.78, 19.124], [6.112, 2.131, 23.378], [8.001, 0.509, 19.196], [2.17, 2.569, 18.367], [9.169, 3.788, 15.4], [7.097, 3.409, 15.003], [8.881, 0.378, 21.626], [0.906, 0.377, 21.436], [6.156, 0.378, 21.425], [8.741, 5.648, 18.257], [9.992, 5.632, 21.911], [3.208, 5.578, 13.127], [9.899, 7.337, 15.49], [7.414, 9.451, 12.961], [8.749, 1.845, 16.251], [0.826, 9.627, 12.158], [7.775, 3.969, 18.917], [8.089, 5.803, 16.232], [3.32, 4.26, 15.459], [1.655, 4.614, 14.367], [0.036, 0.673, 13.775], [5.092, 4.149, 14.049], [5.646, 10.219, 17.353], [3.914, 5.839, 16.501], [3.499, 2.879, 16.825], [9.502, 3.185, 13.557], [1.602, 2.857, 12.931], [4.261, 0.378, 14.093], [4.488, 7.681, 17.572], [2.591, 0.447, 12.531]]}, "run_times": ["melt and quench of 2 cells with the learned potential PET-MAD, 64 runs (163 atoms): 2,110 to 5,695 s each on 4 vCPUs (AMD EPYC, Intel Xeon).", "r²SCAN relaxation in VASP, 128 runs (163 atoms): 940 to 15,876 s each on 16 vCPUs (AMD EPYC, Intel Xeon).", "HSE06 single point in VASP, 4 runs (163 atoms): 1,570 to 2,206 s each on 16 vCPUs (AMD EPYC)."]}